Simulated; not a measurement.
{"fragment": "Ti(CH2)(CH3)", "formula": "TiC2H5", "face": "Al₃Ti(110)", "about": "Part of a network of reactions for the thermal atomic layer deposition of Al3Ti on itself. The slab was cut from the crystal at rev-vdW-DF2's lattice (a = 3.833, c = 8.610 Å), and is 8.1 Å thick, with its lowest 57% of atoms held and Al outermost. In rev-vdW-DF2 it had the lowest surface energy of 23 endings of 9 low-index faces that aren't polar, each in its smallest cell, at chemical potentials midway between those of the film's equilibria with its two neighbouring solids. In rev-vdW-DF2's tests of this slab with Cl, CO and an adatom, a finer k-mesh than the energies' moved an energy of adsorption by up to 0.03 eV (1.9%), a wider cell (where the site was the same) by 0.007 eV (0.5%), and more held layers by 0.07 eV (4.5%), where the percentages are of those energies' mean size.", "method": "Plane-wave PAW DFT. rev-vdW-DF2 made the structures and vibrations, from starts that learned potentials proposed, and r²SCAN+rVV10, optB88-vdW and RPBE are single points on those structures. optB88-vdW is close kin to rev-vdW-DF2, so their agreement shows little, and RPBE has no dispersion, so it binds large fragments too weakly. A star marks what is adsorbed. Each fragment is alone in its cell on a clean face, where a film that grows is crowded and rough. Energies are electronic, with no zero-point energy unless they say so. The slab is Al66Ti18, with its lowest 48 atoms held, in a cell of 1.40 nm² by 25 Å, with a dipole correction. Its k-mesh is 2×2 shifted for structures and 3×3 shifted for energies, which are extrapolated from a Gaussian smearing of 0.2 eV. Each energy had a search for lower electronic states. rev-vdW-DF2's also tested for a magnet, and the other methods have spin only where it found one. Free molecules and solids were relaxed in rev-vdW-DF2 too, in cells and meshes of their own, and each method has one cutoff for them and the slab. Atoms count as bonded within 1.22 times the sum of their covalent radii plus 0.1 Å, and hollows of different stacking aren't told apart. Wavenumbers are with the slab held still, so by the reduced mass the stretch of a bond to one of its atoms is too low, by up to about half where that atom is much the lighter.", "search": "The learned potential PET-MAD relaxed 112 starts, which were made by docking it at random sites. It then tried 64 changes to the lowest. Another learned potential relaxed 144 more starts. DFT relaxed 5 of the proposed structures.", "known_errors": ["Against 9 binding energies of H, O and small molecules on Ru, Rh and Ir, derived from measurements, the mean absolute error was 0.33 eV (29% of the mean size) in rev-vdW-DF2, 0.49 (43%) in r²SCAN+rVV10, 0.33 (29%) in optB88-vdW and 0.29 (25%) in RPBE. In rev-vdW-DF2, all of them were too strong. RPBE's error is mostly that of NH₃ and two alkanes, which it binds too weakly or not at all. In rev-vdW-DF2, 7 differences between them of over 0.2 eV (0.61 on average) were 25% off, and 100% had the right sign. So rev-vdW-DF2 missed our pass mark (0.2 eV and 25%, with differences under 50% off and 85% right in sign). Trends between faces are barely tested. No measured case had a halogen, a precursor or a large ligand, or was on Mo or a compound.", "In all 26 whole reactions that were checked against tabulated enthalpies (of metal halides, carbonyls and RuO₄), all four methods put the way from the gaseous precursor to the film too far uphill, by a mean 1.6 to 1.9 eV a molecule (47% to 57% of the mean size). Their spread doesn't show this error, and how it's shared among the steps is unknown.", "A random 75 early fragments were searched again, about three times as hard and from another seed. In rev-vdW-DF2 that found a state over 0.1 eV lower (3% of a mean formation energy) in 6 of them, by at most 0.8 eV. The larger ones among them had had about 50 to 65 starts on PET-MAD, where later ones have 112."], "formation_energy_eV": {"reaction": "Ti(solid) + 2 CH4(g) → Ti(CH2)(CH3)* + 1.5 H2(g)", "rev-vdW-DF2": 0.98, "r²SCAN+rVV10": 0.81, "optB88-vdW": 0.95, "RPBE": 1.63, "range": "0.82 eV, 75% of their mean size (0.17 eV without RPBE)", "signs": "agree"}, "in_rev-vdW-DF2": {"bonded": "Ti to 5 Al and 1 Ti; C to 2 Al; C to 1 Al", "bonds_to_the_slab_Å": {"Ti1–Ti(s)": [2.51], "Ti1–Al(s)": [2.7, 2.71, 2.82, 2.95, 3.28], "C2–Al(s)": [2.11, 2.13], "C5–Al(s)": [2.18]}, "own_bonds_Å": {"Ti1–C2": 2.08, "C2–H3": 1.1, "Ti1–H4": 2.08, "C2–H4": 1.13, "Ti1–C5": 2.25, "C5–H6": 1.11, "C5–H7": 1.11, "C5–H8": 1.1}, "bader_charge_e": -1.21, "bader_charges_e": {"Ti1": 0.91, "C2": -1.43, "H3": 0.06, "H4": -0.04, "C5": -0.74, "H6": -0.03, "H7": 0.01, "H8": 0.04}, "work_function_eV": {"clean": 4.3, "with_it": 3.9}, "d_band_centre_of_the_bonded_atoms_when_clean_eV": 1.23, "moment_of_the_cell_μB": 0.41, "largest_move_of_a_slab_atom_Å": 0.18, "wavenumbers_cm-1": "110 118 176 207 221 289 289 340 383 495 517 544 564 575 717 1158 1343 1357 1384 2680 2810 2909 2974 3000", "poses_and_their_eV_above_it_on_the_structures_mesh": [["Ti to 5 Al and 1 Ti; C to 2 Al; C to 1 Al", 0.0], ["Ti to 5 Al; C to 2 Al; C to 1 Al", 0.23], ["Ti to 4 Al and 1 Ti; C to 1 Al (×2)", 0.24], ["Ti to 5 Al and 1 Ti; C to 2 Al and 1 Ti; C to 1 Al", 0.27], ["Ti to 5 Al and 1 Ti; C to 2 Al and 1 Ti", 0.34]], "structure_Å": "Ti1 0.00 0.00 1.11; C2 0.22 -1.99 1.66; H3 0.27 -3.04 2.00; H4 0.18 -1.40 2.63; C5 -1.04 1.65 2.23; H6 -0.11 1.52 2.83; H7 -1.83 0.98 2.62; H8 -1.37 2.68 2.47; Ti(s) 0.23 0.10 -1.39; Al(s) -2.46 0.08 -1.05; Al(s) -1.22 -2.19 0.11; Al(s) 1.62 2.21 0.00; Al(s) 1.63 -2.07 0.10; Al(s) -1.15 2.26 0.13"}, "doubts": ["Some of these results are doubtful; see the notes after them."], "notes_on_the_results": {"doubts": ["It has a moment in r²SCAN+rVV10 that differs from rev-vdW-DF2's by over 2 μB, so that energy may include the slab's own magnetism."]}, "run_times": ["a search for a fragment's poses with the learned potential PET-MAD (92 atoms): 557 s on 16 vCPUs (Intel Xeon).", "relaxations with a learned potential, and not DFT (92 atoms): 24 s on one shared H100.", "rev-vdW-DF2 relaxation of a slab, 6 runs (84 to 92 atoms): 22 to 662 s each on 16 vCPUs (AMD EPYC, Intel Xeon).", "rev-vdW-DF2 single point on a slab, with a search for lower electronic states, 3 runs (84 to 92 atoms): 16 to 340 s each on 16 vCPUs (AMD EPYC, Intel Xeon).", "r²SCAN+rVV10 single point on a slab, with a search for lower electronic states, 2 runs (84 to 92 atoms): 87 to 2,184 s each on 16 vCPUs (AMD EPYC, Intel Xeon).", "optB88-vdW single point on a slab, with a search for lower electronic states, 2 runs (84 to 92 atoms): 23 to 149 s each on 16 vCPUs (AMD EPYC).", "RPBE single point on a slab, with a search for lower electronic states, 2 runs (84 to 92 atoms): 21 to 973 s each on 16 vCPUs (AMD EPYC, Intel Xeon).", "rev-vdW-DF2 force constants of an adsorbate by finite differences in the DFT code, 2 runs (92 atoms): 484 to 1,220 s each on 16 vCPUs (AMD EPYC, Intel Xeon)."]}